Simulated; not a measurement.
{"formula": "MgIn5Te8", "space_group": "C2", "property": "electric field gradients and quadrupole couplings", "method": {"name": "r²SCAN+rVV10", "program": "dft", "known_error": "In our tests on 74 crystals, 83 quadrupole couplings of various elements lay typically 10% from the measured ones, and within 25% four times in five, though small ones can be far off."}, "notes": ["The gradients are for atoms at rest. Vzz is the tensor's principal value of largest size. A coupling is the size of eQVzz/h, for the isotope's tabulated quadrupole moment Q (Stone, IAEA, INDC(NDS)-0833, 2021). A site's number counts its element's sites in the structure's order.", "Spin–orbit coupling is left out, which can move the gradients at and beside In and Te. In our tests it moved some heavy elements' by next to nothing, and Bi's in Bi₂Se₃ by over half.", "At Mg, Te1, Te2, Te3 and Te4, a coarser mesh of k-points may change the gradient by up to a quarter, or by 0.04 × 10²¹ V/m² where it is small."], "caution": "Some of these results are doubtful; see the notes after them.", "structure": {"cell": {"a": 9.012, "b": 12.508, "c": 8.942, "beta": 90.02}, "sites": [["Mg", "2a", 0, 0, 0], ["In", "2a", 0, 0.502, 0], ["In", "2b", 0, 0.0014, 0.5], ["In", "2b", 0, 0.503, 0.5], ["In", "4c", 0.2522, 0.2518, 0.2469], ["Te", "4c", 0.0176, 0.1367, 0.7502], ["Te", "4c", 0.0279, 0.6457, 0.2421], ["Te", "4c", 0.2501, 0.867, 0.0231], ["Te", "4c", 0.2417, 0.8607, 0.4763]], "relaxed_in": "r²SCAN+rVV10", "starting_structure": "a guess, made by putting other elements into another crystal's structure, and relaxing or resizing it with learned potentials"}, "values": {"sites": {"Mg": {"Vzz_1e21_V_per_m2": 0.13, "asymmetry": 0.54, "isotope": "25Mg", "quadrupole_coupling_size_MHz": 0.611, "highest_NQR_line_MHz": 0.174}, "In1": {"Vzz_1e21_V_per_m2": -1.52, "asymmetry": 0.98, "isotope": "115In", "quadrupole_coupling_size_MHz": 28.4, "highest_NQR_line_MHz": 4.34}, "In2": {"Vzz_1e21_V_per_m2": -1.61, "asymmetry": 0.83, "Vzz_axis": "along b", "isotope": "115In", "quadrupole_coupling_size_MHz": 30.0, "highest_NQR_line_MHz": 4.72}, "In3": {"Vzz_1e21_V_per_m2": 1.05, "asymmetry": 0.75, "Vzz_axis": "at 82° to its shortest bond (to Te)", "isotope": "115In", "quadrupole_coupling_size_MHz": 19.7, "highest_NQR_line_MHz": 3.12}, "In4": {"Vzz_1e21_V_per_m2": 2.68, "asymmetry": 0.13, "Vzz_axis": "at 63° to its shortest bond (to Te)", "isotope": "115In", "quadrupole_coupling_size_MHz": 50.0, "highest_NQR_line_MHz": 8.32}, "Te1": {"Vzz_1e21_V_per_m2": -31.5, "asymmetry": 0.62}, "Te2": {"Vzz_1e21_V_per_m2": -18.4, "asymmetry": 0.49}, "Te3": {"Vzz_1e21_V_per_m2": -30.6, "asymmetry": 0.6}, "Te4": {"Vzz_1e21_V_per_m2": -21.6, "asymmetry": 0.37}}}, "ground_state": {"method": "r²SCAN+rVV10", "program": "dft", "energy_above_hull_meV_per_atom": 49, "magnetic_order": "none"}, "notes_on_the_results": {"notes": ["By Löwdin's projections, In1's p orbital along the axis of Vzz holds 0.58 electrons, and the two across it 0.58 each on average; In2's p orbital along the axis of Vzz holds 0.59 electrons, and the two across it 0.58 each on average; In4's p orbital along the axis of Vzz holds 0.57 electrons, and the two across it 0.58 each on average. These counts move charge from anions to cations, so they compare only between sites with like neighbours, and to about 0.03 electron. In our tests an imbalance of under 0.2 electron followed the gradient poorly.", "Where the asymmetry is near 1, Vzz's sign and axis say little.", "The remaining notes are on the crystal's structure and ground state.", "The ground state's Fermi level lies about 0.8 eV above a gap of about 1.0 eV, with 1 electron between them for every 14 atoms."]}, "run_times": {"this_property": ["r²SCAN+rVV10 single point with electric field gradients, 2 runs (14 atoms): 42 s (192 k-points) and 69 s (392 k-points) on 16 vCPUs (AMD EPYC).", "r²SCAN+rVV10 single point (14 atoms, 192 k-points): 59 s on 16 vCPUs (AMD EPYC).", "Together these used 45 vCPU-minutes."]}}